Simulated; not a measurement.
{"formula": "TaRh2Au", "space_group": "Pmmn", "property": "optical response and colour of a metal", "method": {"name": "r²SCAN", "program": "dft", "known_error": "In our tests on 21 metals, its reflectance near 633 nm missed the measured one by 4 percentage points in the median, but by 19 to 28 in copper, TiN and AuAl₂, and in an earlier test by 38 in VN."}, "notes": ["The spectrum is that of independent particles, without local fields or spin–orbit coupling. The free electrons' damping isn't calculated, but taken as 0.1 eV. The transitions between bands are smeared by 0.1 eV, and their lifetimes, which would smooth peaks and dips, are left out.", "A reflectance is a flat surface's at normal incidence, and the colour is that of its mirror reflection in daylight. They and ε are means over polarisations. The film is free-standing and has that mean ε, and the sunlight is AM1.5G. The sphere is far smaller than the wavelength, and a value for a range is a mean over photon energy. The dip is the lowest clear local minimum from 390 to 750 nm, and its place is only rough.", "r²SCAN puts the filled d bands of Au too high, so any transitions from them begin too low, in a true metal by some tenths of an eV.", "The lowest plasmon is taken as the first energy at which ε₁ rises through zero with an ε₂ under 2, or under 5 if that zero is sharp. The strongest peak of energy loss can lie far higher. Over 8 eV ε₁ often grazes zero, so the plasmon can be many eV wide, and another zero could have counted. Its energy hasn't been tested against measurement."], "structure": {"origin_choice": 2, "cell": {"a": 4.467, "b": 5.768, "c": 4.754}, "sites": [["Ta", "2a", 0.25, 0.25, 0.1941], ["Rh", "4e", 0.25, 0.0035, 0.6805], ["Au", "2b", 0.25, 0.75, 0.178]], "relaxed_in": "r²SCAN", "starting_structure": "a calculated one from the Alexandria database"}, "values": {"unscreened_plasma_energy_of_free_electrons_eV": 3.55, "least_unscreened_plasma_energy_over_polarisations_eV": 3.02, "polarisation_of_plasmon_and_onset": "along a", "lowest_plasmon_eV": 13.38, "interband_onset_eV": null, "reflectance_percent": {"450 nm": 53, "550 nm": 57, "633 nm": 55, "650 nm": 55}, "permittivity_at_633_nm": {"ε1": 9.7, "ε2": 28}, "dip_in_reflectance": {"wavelength_nm": 440, "reflectance_percent": 53}, "interband_ε2": {"0.5 eV": 47, "0.75 eV": 54, "1 eV": 46, "1.25 eV": 34, "1.5 eV": 30, "2 eV": 28, "3 eV": 24, "5 eV": 11}, "colour_CIELAB": {"L*": 80, "a*": 0, "b*": 3, "C*": 3}, "sunlight_absorbed_by_an_opaque_piece_percent": 42, "daylight_through_a_10_nm_film_percent": 16, "width_of_hyperbolic_range_eV": 0.0, "absorption_of_a_small_sphere_in_water_um2_per_um3": {"400 to 700 nm": 9.3, "700 to 1350 nm": 3.9}, "mean_interband_ε2_from_800_to_2500_nm": 42}, "ground_state": {"method": "r²SCAN", "program": "dft", "energy_above_hull_meV_per_atom": 36, "magnetic_order": "none"}, "notes_on_the_results": {"notes": ["The free electrons' plasma energy is 3.55 eV (3.9 along a, 3.7 along b and 3.0 along c). The plasmon is given for light polarised along a, where the crystal conducts best. That polarisation's ε₁ first rises through zero at 0.50 eV, but with an ε₂ of 64 that is too damped to count as a plasmon. The lowest zero that is sharp, or has little loss, is the plasmon at 13.38 eV.", "For light polarised along a, the ε₂ of the transitions between bands is already over 1 at 0.3 eV, the lowest energy that is looked at, so no onset is given. A clear window, in which it stays under 1 just above the plasmon, is looked for only where the plasmon lies under 5 eV.", "At 633 nm, depending on the polarisation, it reflects 56% along a, 52% along b and 57% along c, a contrast of 5 points.", "The absorption of a small sphere of it in water has no strong, clear peak between 0.5 and 5 eV, but rises to 48 μm² per μm³ by 5 eV. The sphere's plasmon needs ε₁ near −3.5 and a small ε₂.", "From 0.47 eV to 1.78 eV, ε₁ is negative for one polarisation and positive for another, and that is the widest of several such stretches. But to count as hyperbolic it has to be larger in size than ε₂ in both, and no such range is 0.05 eV wide. Within that stretch it comes nearest at 0.57 eV, where ε is 17 + 65i along a, −23 + 51i along b and 19 + 43i along c."]}, "run_times": {"this_property": ["r²SCAN single point with independent-particle optics (8 atoms, 490 k-points, 245-point k-mesh for the optics, 136 bands, k·p interpolation between the k-points): 77 s on 4 vCPUs (Intel Xeon)."]}}